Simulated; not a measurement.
{"formula": "HoSI", "space_group": "Pmmn", "property": "effective masses", "method": {"name": "r²SCAN+rVV10 without spin–orbit coupling or phonons, as the bare bands' conductivity masses, averaged over each edge's carriers at 300 K", "program": "Our DFT code and BoltzTraP2 26.3.1", "known_error": "We have no test with 4f electrons in the core, and in our tests against HSE06 with spin–orbit coupling, r²SCAN's mean masses were 8% off for the electrons of 12 semiconductors and 13% off for the holes of nine, which were mostly too light."}, "notes": ["The layers lie in the ab plane.", "A carrier's mass is the harmonic mean over directions.", "The distance to the next band is the least at one k-point, among the states within 0.1 eV of the edge.", "Spin–orbit coupling on its heavy atoms can change the masses markedly.", "Real 4f levels, which are left out, can lie within the gap, and then take the place of a band edge.", "The remaining notes are on the crystal's structure and ground state.", "Ho is calculated as trivalent, with its 4f electrons held in the core, so their moment and levels are left out. Its PAW file is pslibrary's, regenerated with an added f projector that was set by agreement with VASP.", "The gap in r²SCAN+rVV10 is usually too narrow, but the 4f levels that are left out, above all Pr's and Tb's, can really lie inside a wide gap, and make the real one narrower still.", "With spin–orbit coupling a gap in r²SCAN+rVV10 is usually too narrow, so it needn't be nearer the real one than the gap without.", "The ground state's values with spin–orbit coupling are our DFT code's without it, plus the changes that VASP finds in r²SCAN, since our DFT code can't add it with our PAW files that hold 4f electrons in the core."], "caution": "The crystal's structure or ground state is in some doubt; see the notes after the results.", "values": {"electron_mass_mₑ": 0.9, "electron_masses_by_direction_mₑ": {"along a": 0.5, "along b": 1.2, "along c": 1.9}, "electron_mass_within_layers_mₑ": 0.71, "electron_density_of_states_mass_mₑ": 1.2, "effective_density_of_conduction_states_at_300_K_per_cm3": 3.3e+19, "conduction_bottom_at": "Γ", "distance_to_the_next_conduction_band_eV": 0.18, "hole_mass_mₑ": 0.88, "hole_masses_by_direction_mₑ": {"along a": 0.74, "along c": 0.79, "along b": 1.3}, "hole_mass_within_layers_mₑ": 0.93, "hole_density_of_states_mass_mₑ": 1.9, "effective_density_of_valence_states_at_300_K_per_cm3": 6.6e+19, "valence_top_at": "Γ", "distance_to_the_next_valence_band_eV": 0.0}, "structure": {"origin_choice": 2, "cell": {"a": 4.133, "b": 5.307, "c": 9.135}, "sites": [["Ho", "2a", 0.25, 0.25, 0.1209], ["S", "2b", 0.25, 0.75, 0.0724], ["I", "2b", 0.25, 0.75, 0.6393]], "relaxed_in": "r²SCAN+rVV10", "starting_structure": "a calculated one from the Materials Project"}, "ground_state": {"method": "r²SCAN+rVV10", "program": "our DFT code", "energy_above_hull_meV_per_atom": 0, "magnetic_order_without_4f_moments": "none"}, "notes_on_the_results": {"notes": ["The remaining notes are on the crystal's structure and ground state.", "The ground state's band edges weren't searched for again with spin–orbit coupling, so its gap with that may be too wide."]}, "run_times": {"this_property": ["Our DFT code, r²SCAN+rVV10 single point with band energies (6 atoms, 48 k-points, bands at 60 k-points): 10 s on 4 vCPUs (AMD EPYC).", "Our DFT code, r²SCAN+rVV10 single point with band energies, 5 runs (6 atoms, 48 k-points): from 5 s (bands at 188 k-points) to 10 s (bands at 320 k-points) on 16 vCPUs (AMD EPYC), summing to 37 s.", "BoltzTraP2, band interpolation and Boltzmann transport (6 atoms, 6 bands, 744 irreducible k-points): 23 s on 4 vCPUs (AMD EPYC).", "Together these used 12 vCPU-minutes."]}}